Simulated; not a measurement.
{"formula": "Au", "space_group": "Fm-3m", "property": "dilute substitutional solute", "of": {"solute": "Zn"}, "method": {"name": "r²SCAN supercell, relaxed in a fixed cell and corrected for its strain", "program": "dft", "known_error": "In pure non-magnetic metals, plain r²SCAN missed 22 measured heats of solution by 0.13 eV on average and up to 0.5, 32 changes of volume by 0.6 Å³ and up to 3.8, with transition metals' the worst, and 18 bindings with a vacancy by 0.07 eV and up to 0.2, and all three heats at saturation were 0.3 to 0.7 eV too high."}, "notes": ["One atom of Zn took the place of one of Au in a supercell of 48 atoms that repeats every 10.1 Å, and the atoms were relaxed in the fixed cell.", "No site between the atoms was calculated. Each relaxation kept its starting symmetry, so a lower form with less would have been missed. Zero-point motion and the entropy of vibrations are left out.", "The values leave out spin–orbit coupling."], "values": {"replaces": "Au", "heat_of_solution_from_its_element_eV": -0.47, "heat_of_solution_at_saturation_eV": 0.13, "change_of_volume_Å3_per_solute_atom": -3.1, "strongest_binding_with_a_neighbouring_vacancy_eV": 0.02}, "structure": {"cell": {"a": 4.124}, "sites": [["Au", "4a", 0, 0, 0]], "relaxed_in": "r²SCAN", "starting_structure": "a measured one from the Crystallography Open Database"}, "ground_state": {"method": "r²SCAN", "program": "dft", "energy_above_hull_meV_per_atom": 0, "magnetic_order": "none"}, "notes_on_the_results": {"notes": ["Its heat of solution is −0.47 eV, counted from hcp Zn (space group P6_3/mmc), so dissolving it gives off heat. At saturation the heat is 0.13 eV, with a chemical potential, counted from the element at 0 K, of −0.60 eV for Zn, in equilibrium with solid Au₃Zn from the Materials Project. The higher that is, the less dissolves.", "Relaxing moves the nearest atoms: 12 Au by 0.04 Å inwards on average. By the cell's stress and the host's bulk modulus, each atom of Zn would shrink the crystal by 3.1 Å³, or 18% of a mean atom's volume. No moment was put on the solute.", "Its binding energy with a vacancy of Au at 2.92 Å is 0.02 eV, which is too little to tell from none. There the Zn moves 0.07 Å towards the empty site. That is counted from the solute and the vacancy in cells of their own, with every cell corrected for its strain."]}, "run_times": {"this_property": ["Choice of a supercell: 2 s on 16 vCPUs (AMD EPYC).", "r²SCAN single point, 3 runs (1 atom, 8,640 k-points): 40 to 45 s each on 4 vCPUs (AMD EPYC), summing to 2.2 min.", "r²SCAN single point, 3 runs (180 k-points): from 3.2 min to 4.7 min (both of those: 47 atoms) on 16 vCPUs (AMD EPYC), summing to 12 min.", "r²SCAN relaxation in a fixed cell, 6 runs (3×3×3 k-mesh): from 43 s (48 atoms, 3 steps) to 1.8 min (47 atoms, 5 steps) on 16 vCPUs (AMD EPYC), summing to 6.9 min.", "Together these used 5.3 vCPU-hours.", "Its runs, timed or not, include those on the perfect crystal, but not any shared ones behind its elements' energies and its competing phases."]}}